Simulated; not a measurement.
{"formula": "Zr3Au2Zn4", "space_group": "C2/m", "property": "Bader charges", "method": {"name": "r²SCAN, with Bader's analysis of the density", "program": "our DFT code", "known_error": "In our tests on over 100 crystals, our DFT code's and VASP's mean charges of an element differed by 0.01 e in the median, and by about 0.3 e at most, in perchlorates, where our DFT code's match a calculation with all the electrons."}, "notes": ["Sites are numbered by element in the order of the structure's list, and are given only where an element's atoms differ by 0.05 e or more.", "A Bader charge is not an oxidation state: in a salt it's usually smaller, and in an alloy it also counts how the atoms share the space.", "Our own script averages the atoms' charges, and gives any maximum of the density on a bond between two like atoms of a non-metal or metalloid to those atoms.", "Electrons between the atoms, as in an electride, count as an atom's unless the density has a maximum there.", "The values leave out spin–orbit coupling."], "caution": "The crystal's structure or ground state is in some doubt; see the notes after the results.", "structure": {"cell": {"a": 9.799, "b": 4.491, "c": 8.349, "beta": 121.63}, "sites": [["Zr", "2a", 0, 0, 0], ["Zr", "4i", 0.335, 0, 0.3321], ["Au", "4i", 0.3878, 0, 0.7235], ["Zn", "4i", 0.0619, 0, 0.399], ["Zn", "4i", 0.2823, 0, 0.9545]], "relaxed_in": "r²SCAN", "starting_structure": "a calculated one from the Alexandria database"}, "values": {"mean_charges_e": {"Zr": 1.38, "Au": -1.49, "Zn": -0.29}, "charges_of_unlike_sites_e": {"Zn1": -0.22, "Zn2": -0.36}, "mean_basin_volumes_Å3": {"Zr": 15.1, "Au": 23.9, "Zn": 15.8}}, "ground_state": {"method": "r²SCAN", "program": "our DFT code", "energy_above_hull_meV_per_atom": 29, "magnetic_order": "ferrimagnetic", "kind_of_order_is_decided_in_this_method": false}, "notes_on_the_results": {"notes": ["The remaining notes are on the crystal's structure and ground state.", "The magnetic order is undecided, since the lowest states are too close to rank with confidence. DFT often gives a metal weak moments that the real one lacks, so this one's may not be real."]}, "run_times": {"this_property": ["Our DFT code, r²SCAN single point with Bader charges (9 atoms, 648 k-points, spin-polarised): 64 s on 16 vCPUs (AMD EPYC)."]}}